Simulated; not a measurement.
{"material": "amorphous SiO₂/largely crystalline HfO₂ with an oxide layer of 50% Ca and 50% Dy", "family": "dipole layers between amorphous silica and largely crystalline hafnia", "design": {"dopant": "Ca", "codopant": "Dy", "share": 50}, "added_cations_1e14_per_cm2": {"Ca": 3.63, "Dy": 3.63}, "method": "Learned potentials made this structure. NEP89 quenched the two films, and PET-MAD relaxed them, and then, with every mass set to 25 u, melted the middle of the stack at 5000 K, held it at 3200 K for 4.5 ps, cooled it to 1400 K in 9 ps and then to 100 K, and relaxed it. r²SCAN in our DFT code at 500 eV (PAW, Γ point, dipole correction) then relaxed it for up to 12 steps, towards 0.12 eV/Å. Atoms tagged 0 stayed where the potentials put them, and those tagged 2 moved as one body. The undoped stacks' and crystalline oxides' values were calculated beforehand in our DFT code, with the same PAW files. A threshold shift is the vacuum step of a blank, which is the same stack with a layer of HfO₂, less this stack's. The learned potential is poor for open 4f shells, so it melted Y in place of Dy, and only the DFT relaxation tells the two apart. There Dy is trivalent, with its 4f electrons held in the core, so their levels are left out of the gap.", "check_against_measurements": "This method missed its check: for six elements, differences between mean shifts were 0.32 V off, where 0.25 was allowed and predicting no change gives 0.44. That supports a large change's direction, and not its size. The other quantities are unchecked. No measured shift was compared for Ca. Measured with Dy alone, in other stacks: about −0.25 V from a 1 nm cap, of which an unknown share reached the interface (Van Elshocht et al., Journal of Vacuum Science and Technology B 27, 209, 2009).", "limits": "There is no silicon channel, gate metal or fixed charge, and the layer was put at the interface by hand. The potentials have no explicit long-range electrostatics. PET-MAD's energies favour large dipoles more than r²SCAN's do, so it probably exaggerates differences between layers. The slab's free faces can set its gap. The melt's height is fixed by an assumed volume for each oxide, which the added thickness mostly repeats.", "note": "This is one small glass. Its step scatters from glass to glass by 0.6 to 1.2 V, depending on the layer, so only the mean of many is a prediction. A state's shares are as our DFT code divides it among the atoms, and another division would give other shares.", "caution": "Some of these results are doubtful; see the notes after them.", "zero_of_the_shifts": "The blank only adds HfO₂ to HfO₂, which should shift nothing, yet its vacuum step lies 0.26 ± 0.05 V from that of the stack with no layer, for an unknown cause. So the zero of these shifts is unsure by about that much, and those from the blank were mostly more negative than the measured ones.", "threshold_shift_of_all_cells_V": {"mean": -0.68, "standard_error": 0.082, "cells": 128, "mean_from_the_stack_with_no_layer": -0.415}, "r2SCAN": {"vacuum_step_hafnia_less_silica_eV": -0.815, "slab_gap_eV": 4.469, "highest_filled_state_shares": {"Si": 0.03, "O": 0.94, "Hf": 0.0, "Dy": 0.01, "Ca": 0.02}, "lowest_empty_state_shares": {"Si": 0.0, "O": 0.42, "Hf": 0.57, "Dy": 0.01, "Ca": 0.0}, "threshold_shift_V": -0.603, "largest_force_left_eV_per_angstrom": 0.239, "dopants": {"Ca": {"effective_coordination_number": 5.06, "oxygen_bond_angstrom": 2.367, "share_of_its_oxygens_on_Si": 0.57, "share_of_its_oxygens_on_Hf": 0.38}, "Dy": {"effective_coordination_number": 4.37, "oxygen_bond_angstrom": 2.207, "share_of_its_oxygens_on_Si": 0.44, "share_of_its_oxygens_on_Hf": 0.56}}, "Si_O_Si_bridges": 42, "oxygens_on_one_Si": 12, "O_O_bonds": 0}, "structure_from_the_learned_potentials": {"cell_angstrom": [10.5, 10.5, 29.0], "elements": "Si O O Si Si Si Si O O Si Si O Si O O O O O O Si O O Si O O O O Si O Si O Si O O O O O O Si O O O Si O Si O Si Si O Si O Si Si O O Si O O O O O O O Si O Si O O O O O O O O O Hf Hf Hf O O O Hf O Hf O Hf O Hf Hf Hf O O O Hf O O Hf Hf O O Hf Hf O O O Hf O O Hf O O Hf O O O O O Hf Hf O O Hf O O Hf O O Hf Hf O O O O O O O O O O O Hf O O O O O Dy O Ca O Dy Ca Dy O Ca O Ca O O O Dy O", "tags": "000110000011010101110110011001011111011101001111100011011110010010101010121212222212222122112112112121211122111211212122112212222111211211211122111111111111111111", "positions_angstrom": [[0.76, 0.581, 5.944], [4.452, 4.374, 8.11], [8.65, 3.185, 6.834], [1.94, 1.543, 14.828], [9.858, 4.744, 10.588], [4.683, 7.5, 6.644], [5.706, 1.906, 6.037], [0.191, 9.733, 6.651], [2.17, 0.05, 5.292], [8.631, 1.666, 6.244], [6.207, 6.774, 10.597], [2.818, 8.528, 10.468], [9.533, 9.768, 7.794], [2.02, 1.62, 13.236], [4.379, 6.017, 6.031], [0.88, 4.138, 10.847], [1.183, 1.844, 6.87], [6.631, 5.495, 11.567], [9.404, 8.692, 16.19], [7.065, 3.922, 11.271], [5.341, 3.475, 5.772], [5.548, 10.092, 9.489], [4.636, 3.42, 9.459], [3.704, 10.429, 7.547], [3.813, 7.754, 8.0], [6.644, 2.851, 12.404], [9.807, 6.16, 11.291], [9.352, 4.511, 7.437], [2.787, 3.875, 6.134], [4.899, 2.225, 15.448], [4.206, 8.718, 5.654], [0.799, 4.286, 14.856], [10.187, 9.805, 9.263], [2.201, 4.881, 14.256], [8.69, 3.771, 11.238], [10.472, 0.423, 11.574], [7.197, 1.58, 5.494], [7.967, 10.352, 10.475], [2.167, 4.471, 9.859], [4.678, 6.621, 10.194], [8.646, 0.603, 7.487], [3.591, 4.062, 10.588], [1.56, 3.396, 7.081], [2.054, 3.38, 8.626], [3.326, 7.349, 9.548], [3.386, 1.534, 15.705], [9.878, 7.314, 12.519], [6.493, 1.363, 13.144], [0.898, 7.66, 13.038], [7.62, 7.162, 7.793], [9.89, 1.242, 5.251], [4.726, 0.668, 8.577], [6.482, 9.844, 10.799], [1.377, 0.105, 15.304], [8.622, 8.436, 7.79], [9.539, 9.93, 10.757], [7.194, 6.801, 9.318], [4.158, 1.845, 9.549], [7.731, 0.821, 13.991], [9.582, 4.357, 9.033], [0.354, 4.46, 6.802], [9.395, 8.568, 11.589], [4.675, 0.869, 5.317], [4.265, 4.461, 6.486], [3.684, 9.164, 14.356], [3.661, 10.243, 5.922], [2.255, 6.036, 9.449], [8.454, 5.859, 7.208], [4.942, 3.796, 15.361], [5.608, 1.663, 7.654], [6.192, 3.555, 9.943], [6.298, 7.531, 6.906], [4.748, 3.378, 18.199], [6.503, 1.568, 23.746], [9.934, 3.254, 18.112], [5.065, 1.567, 22.221], [6.097, 1.725, 18.41], [10.32, 5.063, 22.216], [6.177, 10.316, 21.934], [8.948, 5.062, 23.685], [3.651, 6.823, 21.741], [10.315, 1.567, 22.218], [5.954, 1.443, 16.39], [5.062, 8.569, 22.226], [3.649, 10.32, 21.738], [7.65, 10.316, 23.319], [8.909, 3.307, 21.733], [3.522, 6.943, 19.671], [7.653, 6.815, 23.319], [7.653, 3.312, 23.317], [1.995, 0.051, 17.933], [10.028, 6.644, 18.065], [3.692, 8.572, 23.698], [0.641, 4.89, 18.226], [10.074, 4.997, 20.057], [8.903, 6.817, 21.734], [3.348, 10.22, 19.568], [8.595, 10.291, 19.604], [1.251, 8.568, 23.746], [2.266, 1.545, 19.929], [2.4, 6.817, 23.323], [8.626, 3.34, 19.652], [6.186, 3.316, 21.925], [7.542, 1.594, 19.882], [6.5, 8.693, 15.936], [3.334, 3.34, 19.584], [0.936, 3.315, 21.926], [6.508, 5.063, 23.746], [3.046, 9.798, 16.219], [4.831, 8.616, 20.07], [7.344, 6.56, 17.68], [2.402, 3.315, 23.32], [7.24, 3.395, 18.092], [2.283, 8.468, 19.542], [0.929, 6.817, 21.933], [7.474, 8.443, 19.506], [0.927, 10.318, 21.932], [8.718, 6.84, 19.587], [2.398, 10.318, 23.322], [8.944, 8.567, 23.689], [5.123, 1.61, 13.938], [6.074, 8.45, 17.992], [3.693, 1.568, 23.695], [3.658, 3.314, 21.737], [6.046, 5.058, 18.464], [6.178, 6.818, 21.935], [1.256, 5.064, 23.746], [10.314, 8.568, 22.218], [5.069, 5.064, 22.222], [1.936, 3.242, 18.089], [7.094, 10.376, 18.069], [9.916, 8.623, 20.048], [8.899, 10.318, 21.732], [4.788, 5.077, 20.115], [4.775, 1.442, 19.952], [6.504, 8.566, 23.749], [4.446, 9.816, 17.795], [4.8, 6.779, 18.086], [1.251, 1.57, 23.747], [7.501, 5.144, 19.887], [0.769, 1.601, 18.503], [2.297, 5.329, 19.366], [3.697, 5.066, 23.691], [8.943, 1.562, 23.692], [1.032, 2.742, 15.447], [5.974, 0.154, 12.11], [8.947, 6.73, 15.932], [2.237, 8.04, 16.435], [10.464, 2.413, 12.546], [6.357, 8.259, 11.358], [2.463, 7.07, 14.488], [4.27, 4.437, 13.399], [8.145, 10.375, 16.064], [0.416, 5.275, 16.136], [0.526, 8.723, 17.89], [10.122, 4.196, 13.802], [1.936, 9.799, 12.211], [8.84, 7.05, 13.723], [9.705, 0.253, 17.957], [10.06, 1.576, 20.134], [5.624, 8.368, 13.902], [4.516, 6.629, 13.774]]}, "structure_after_r2SCAN": {"cell_angstrom": [10.5, 10.5, 29.0], "elements": "Si O O Si Si Si Si O O Si Si O Si O O O O O O Si O O Si O O O O Si O Si O Si O O O O O O Si O O O Si O Si O Si Si O Si O Si Si O O Si O O O O O O O Si O Si O O O O O O O O O Hf Hf Hf O O O Hf O Hf O Hf O Hf Hf Hf O O O Hf O O Hf Hf O O Hf Hf O O O Hf O O Hf O O Hf O O O O O Hf Hf O O Hf O O Hf O O Hf Hf O O O O O O O O O O O Hf O O O O O Dy O Ca O Dy Ca Dy O Ca O Ca O O O Dy O", "tags": "000110000011010101110110011001011111011101001111100011011110010010101010121212222212222122112112112121211122111211212122112212222111211211211122111111111111111111", "positions_angstrom": [[0.76, 0.581, 5.944], [4.452, 4.374, 8.11], [8.65, 3.185, 6.834], [1.754, 1.664, 14.462], [9.843, 4.631, 10.61], [4.683, 7.5, 6.644], [5.706, 1.906, 6.037], [0.191, 9.733, 6.651], [2.17, 0.05, 5.292], [8.631, 1.666, 6.244], [6.195, 6.749, 10.552], [2.843, 8.523, 10.471], [9.533, 9.768, 7.794], [1.908, 1.824, 12.901], [4.379, 6.017, 6.031], [0.893, 4.173, 10.838], [1.183, 1.844, 6.87], [6.624, 5.479, 11.508], [9.008, 8.663, 15.874], [7.026, 3.92, 11.178], [5.341, 3.475, 5.772], [5.52, 10.043, 9.429], [4.62, 3.416, 9.435], [3.704, 10.429, 7.547], [3.813, 7.754, 8.0], [6.477, 2.87, 12.271], [9.647, 6.089, 11.176], [9.352, 4.511, 7.437], [2.787, 3.875, 6.134], [4.662, 2.258, 15.152], [4.206, 8.718, 5.654], [0.515, 4.334, 14.502], [10.197, 9.855, 9.251], [1.952, 4.892, 14.006], [8.626, 3.633, 11.162], [10.304, 0.348, 11.638], [7.197, 1.58, 5.494], [7.907, 10.401, 10.372], [2.144, 4.479, 9.849], [4.668, 6.587, 10.161], [8.646, 0.603, 7.487], [3.586, 4.062, 10.568], [1.56, 3.396, 7.081], [2.054, 3.38, 8.626], [3.323, 7.342, 9.538], [3.125, 1.644, 15.427], [9.659, 7.272, 12.334], [6.346, 1.397, 12.977], [0.653, 7.657, 12.86], [7.62, 7.162, 7.793], [9.89, 1.242, 5.251], [4.726, 0.668, 8.577], [6.463, 9.808, 10.718], [1.152, 0.196, 14.807], [8.622, 8.436, 7.79], [9.45, 9.911, 10.698], [7.187, 6.791, 9.295], [4.165, 1.833, 9.562], [7.67, 1.017, 13.798], [9.582, 4.357, 9.033], [0.354, 4.46, 6.802], [9.182, 8.486, 11.354], [4.675, 0.869, 5.317], [4.265, 4.461, 6.486], [3.365, 9.186, 14.028], [3.661, 10.243, 5.922], [2.26, 6.04, 9.425], [8.454, 5.859, 7.208], [4.78, 3.817, 15.0], [5.608, 1.663, 7.654], [6.191, 3.567, 9.834], [6.298, 7.531, 6.906], [4.322, 3.343, 17.814], [6.049, 1.562, 23.36], [9.506, 3.251, 17.723], [4.611, 1.56, 21.835], [5.68, 1.694, 18.105], [9.866, 5.056, 21.83], [5.723, 10.309, 21.548], [8.494, 5.055, 23.299], [3.197, 6.816, 21.355], [9.861, 1.56, 21.832], [5.698, 1.449, 16.082], [4.608, 8.562, 21.84], [3.195, 10.314, 21.352], [7.196, 10.309, 22.932], [8.455, 3.3, 21.347], [3.09, 6.934, 19.283], [7.199, 6.808, 22.933], [7.2, 3.305, 22.93], [1.568, 0.065, 17.521], [9.628, 6.631, 17.7], [3.238, 8.566, 23.312], [0.225, 4.878, 17.86], [9.637, 4.985, 19.673], [8.449, 6.81, 21.348], [2.905, 10.227, 19.196], [8.183, 10.272, 19.25], [0.797, 8.561, 23.36], [1.814, 1.534, 19.548], [1.946, 6.81, 22.937], [8.197, 3.333, 19.274], [5.732, 3.309, 21.539], [7.11, 1.586, 19.542], [6.116, 8.736, 15.628], [2.909, 3.333, 19.197], [0.482, 3.308, 21.54], [6.055, 5.056, 23.36], [2.69, 9.845, 15.872], [4.401, 8.611, 19.669], [6.934, 6.561, 17.33], [1.948, 3.308, 22.934], [6.808, 3.377, 17.749], [1.863, 8.472, 19.154], [0.475, 6.81, 21.546], [7.042, 8.412, 19.18], [0.473, 10.311, 21.546], [8.288, 6.82, 19.213], [1.944, 10.311, 22.936], [8.49, 8.56, 23.303], [4.926, 1.53, 13.7], [5.654, 8.444, 17.681], [3.239, 1.561, 23.309], [3.204, 3.307, 21.351], [5.627, 5.043, 18.085], [5.724, 6.811, 21.549], [0.802, 5.058, 23.36], [9.86, 8.561, 21.832], [4.615, 5.058, 21.836], [1.515, 3.232, 17.71], [6.678, 10.344, 17.778], [9.49, 8.621, 19.656], [8.446, 10.311, 21.346], [4.348, 5.067, 19.717], [4.317, 1.448, 19.603], [6.05, 8.559, 23.363], [4.066, 9.905, 17.449], [4.373, 6.776, 17.7], [0.797, 1.564, 23.361], [7.061, 5.137, 19.516], [0.338, 1.604, 18.121], [1.873, 5.328, 18.976], [3.243, 5.059, 23.305], [8.489, 1.555, 23.305], [0.682, 2.756, 15.051], [5.93, 0.098, 12.028], [8.573, 6.686, 15.614], [1.915, 8.09, 16.124], [9.744, 2.098, 12.902], [6.317, 8.244, 11.287], [2.214, 7.065, 14.223], [3.966, 4.445, 13.062], [7.775, 10.358, 15.82], [0.07, 5.282, 15.786], [0.129, 8.708, 17.522], [9.861, 4.251, 13.431], [1.865, 9.925, 12.132], [8.541, 7.035, 13.469], [9.274, 0.258, 17.568], [9.62, 1.562, 19.743], [5.307, 8.387, 13.616], [4.254, 6.628, 13.501]]}, "notes_on_the_results": {"known_limit": "Where our DFT code holds a lanthanide's 4f shell in the core, it uses pslibrary's PAW files with an added f projector. That projector was set by agreement with VASP, so a repeat in VASP isn't wholly independent. "}, "run_times": ["melt and quench of 2 cells with the learned potential PET-MAD, 64 runs (162 atoms): 2,986 to 5,353 s each on 4 vCPUs (AMD EPYC, Intel Xeon).", "r²SCAN relaxation in our DFT code, 128 runs (162 atoms): 137 to 1,012 s each on 16 vCPUs (AMD EPYC, Intel Xeon).", "HSE06 single point in our DFT code, 4 runs (162 atoms): 480 to 729 s each on 16 vCPUs (AMD EPYC)."]}